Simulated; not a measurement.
{"film": "amorphous In–Ga oxide (In:Ga = 1:1)", "defect": "an oxygen vacancy", "method": "Plane-wave PAW DFT in VASP 6.6.1, with the potentials In_d, Ga_d_GW, Zn, O and H, at 450 eV, in a periodic amorphous cell of about 72 metal atoms, made self-consistent at the one k-point (¼, ¼, ¼). Each run begins with a rough one in PBEsol, which in a charged cell gives a BRMIX warning, as it starts from neutral atoms. Every run is a single point at a structure that r²SCAN relaxed in our DFT code, in a cell that a learned potential had quenched. A defect's structure is a minimum from a search about one site. It needn't be the lowest there, nor its charge the stable one. The cell has one defect for about 100 O, and a uniform background cancels any charge. Its O are matched to the perfect film's by the least movement, which also names any vacant site, and a distance from the defect is from the nearest of that site and its H. r²SCAN and LAK are meta-GGAs, and HSE06 is a screened hybrid. A shift is a core electron's binding energy, as XPS sees it, less its element's mean in the perfect cell. An initial-state shift has no hole, and is that of the depth of r²SCAN's 1s level, for the metals too. A shift with the hole comes from the cost in total energy of taking an electron from one atom's O 1s, In 3d, Ga 2p or Zn 2p shell and out of the cell, while the valence electrons relax, without spin, and the atoms and the other core electrons are held. That cost less the 1s level's depth is set against its mean over eight O, or two atoms of that metal, drawn at random from the perfect cell, and the difference is added to the initial-state shift. A defect's cell is aligned with the perfect one on the levels of the half of the atoms that lie furthest from the defect. The atoms described are any hydroxyl's O, the nearest metal to any H on metal and, where electrons are trapped, the nearby metal or pair of metals whose spheres gain most s electrons in r²SCAN. Beside an H, those must also match the metals that hold the electrons in our DFT code. If that leaves no O or no metal, the most changed one is added, which is that within 4 Å whose 1s level the defect moves most, up or down. In, Ga and Zn count as bonded to O within 2.65, 2.35 and 2.5 Å, and to H within 2.45, 2.2 and 2.25, and H to O within 1.3.", "film's_making": "The film is modelled by 8 cubic, periodic and stoichiometric cells of 180 atoms, with no surface and no hydrogen of their own. A learned potential cooled each from a melt, at 10 K/ps from 1,900 to 700 K, at no pressure. r²SCAN relaxed the cells to zero pressure, though a cube keeps a shear stress of about 1 GPa, and aged them: it put a vacancy (neutral, and +2) or a proton at each O, or a hydride beside each metal atom, relaxed, undid that and relaxed again, and kept any form that was over 0.04 eV lower with no O–O or metal–metal bond. A wider search can still find lower ones. A sputtered or ALD film isn't made so, and its structure may differ.", "known_errors": "An initial-state shift can have the wrong sign beside a defect: in our first 450 or so defects, r²SCAN's hole added 0.4 to 1.0 eV at a hydroxyl, and took 0.3 to 1.0 eV from a metal with trapped electrons, 0.2 ± 0.1 from a hydride's metal and 0.1 ± 0.2 from an O beside a vacancy. Beside a charged defect that was alone, with no free carriers, the shifts would be roughly 0.2 eV higher for each positive charge and lower for each negative one, which can be 100% of them, and that isn't added. The few drawn atoms leave the zero of the shifts with a hole unsure by about 0.04 eV, or 8% of a shift of 0.5 eV. In five defects' cells, a cutoff of 600 eV or four k-points moved r²SCAN's shifts by at most 0.01 eV, or 2% of their mean size. Between gases, such shifts were within about 5% of those of PySCF with all electrons, though each metal had only two or three gases. No larger cell was tried, and no second code has repeated a film.", "lab_check": "Against hydroxyls' measured O 1s shifts in eight crystalline hydroxides and oxyhydroxides, r²SCAN's were 14% (0.16 eV) off on average, mostly too small, which passes our bar of 25%. LAK's and HSE06's were 12% off. In amorphous InGaZnO₄, ZnGa₂O₄ and ZnAl₂O₄, seven separations of O 1s from a metal's line, less the same in that metal's own oxide, were 92% (0.23 eV) off in r²SCAN, which misses that bar, though the sources themselves scatter by 0.1 to 0.3 eV. The shifts of metal–metal bonds in GaSe and InSe had the right sign and were 33% too small, but are too few for a test. No shift at a vacancy or a hydride was checked.", "series": "XPS shifts: oxygen vacancies in amorphous In–Ga oxide (In:Ga = 1:1)", "cell": {"name": "cell 1, site 140", "atoms_with_no_defect": "In36 Ga36 O108", "side_Å": 13.14, "film's_density_g/cm³": 6.02}, "charge": "0", "metals_about_the_vacant_site_in_the_perfect_film": "InGa2", "atoms_within_4_Å_of_the_defect_or_described_below,_by_their_numbers_in_this_cell,_xyz_in_Å": "the vacant site: 0.00 0.00 0.00; Ga 47: 1.25 -1.00 0.09; In 24: 0.47 1.56 -0.24; O 174: -1.97 0.55 -1.03; O 125: -0.07 -0.48 2.54; Ga 54: -2.32 -1.23 -0.71; O 91: 0.48 -2.61 0.70; O 119: 1.49 -1.55 -1.83; O 176: 0.65 1.35 -2.42; O 133: -0.11 2.49 1.68; O 113: -2.23 -1.83 0.97; Ga 52: -0.90 1.14 2.68; O 158: 2.81 1.10 -0.50; O 123: -1.47 -1.71 -2.26; In 22: -1.00 0.25 -3.06; Ga 44: -0.73 -2.28 2.25; O 150: 2.90 -1.37 0.86; O 118: -1.06 3.08 -0.83; In 20: 2.54 0.35 -2.54; O 168: -2.71 1.03 2.24; Ga 65: -2.99 2.08 -1.05", "about_this_form": ["In r²SCAN this form's highest filled level lies 0.3 to 0.7 eV under the conduction edge. "], "atoms": [{"line": "O 1s of atom 150", "is": "the most changed O within 4 Å", "neighbours_(and_how_many_O_each_metal_has)": "Ga at 1.86 Å (3 O), Ga at 1.94 Å (5 O), In at 2.07 Å (7 O)", "from_the_defect_Å": 3.32, "in_the_perfect_film": "Ga at 1.80 Å (4 O), Ga at 1.96 Å (5 O), In at 2.05 Å (7 O)", "moved_from_there_Å": 0.08, "initial-state_shift_in_r²SCAN_eV": -0.88, "of_which_the_change_from_the_perfect_film_eV": -0.38, "shift_with_the_hole_eV": {"r²SCAN": -0.88, "LAK": -0.93, "HSE06": -0.94}}, {"line": "In 3d of atom 24", "is": "a metal with a share of the trapped electrons", "neighbours": "O at 2.20, 2.21, 2.24, 2.40 and 2.54 Å; nearest metal Ga at 2.70 Å", "from_the_defect_Å": 1.65, "in_the_perfect_film": "O at 2.08, 2.13, 2.16, 2.18, 2.20 and 2.23 Å; nearest metal In at 3.21 Å", "moved_from_there_Å": 0.43, "s_electrons_gained_in_r²SCAN": 0.12, "initial-state_shift_in_r²SCAN_eV": 0.2, "of_which_the_change_from_the_perfect_film_eV": 0.29, "shift_with_the_hole_eV": {"r²SCAN": -0.42, "LAK": -0.42, "HSE06": -0.51}}, {"line": "Ga 2p of atom 47", "is": "a metal with a share of the trapped electrons", "neighbours": "O at 1.86, 1.88 and 2.01 Å; nearest metal In at 2.70 Å", "from_the_defect_Å": 1.6, "in_the_perfect_film": "O at 1.80, 1.84, 1.85 and 1.92 Å; nearest metal Ga at 2.88 Å", "moved_from_there_Å": 0.23, "s_electrons_gained_in_r²SCAN": 0.09, "initial-state_shift_in_r²SCAN_eV": -0.33, "of_which_the_change_from_the_perfect_film_eV": -0.05, "shift_with_the_hole_eV": {"r²SCAN": -1.03, "LAK": -1.1, "HSE06": -1.11}}], "other_atoms_within_4_Å": {"columns": "the atom (and its neighbours), its distance from the defect in Å, its initial-state shift in r²SCAN, and the change in that from the perfect film, in eV", "rows": ["O 174 (InGa2, was In2Ga2) 2.29 0.20 0.06", "O 125 (Ga3) 2.58 -0.04 0.20", "Ga 54 (4 O) 2.72 0.18 0.36", "O 91 (Ga3) 2.74 -0.22 -0.06", "O 119 (In2Ga2) 2.82 -0.36 -0.20", "O 176 (In4) 2.85 0.18 -0.17", "O 133 (In3Ga) 3.00 0.28 -0.12", "O 113 (InGa2) 3.04 0.12 -0.04", "Ga 52 (4 O) 3.05 -0.12 -0.01", "O 158 (In4) 3.06 -0.56 -0.34", "O 123 (In2Ga) 3.19 -0.34 0.06", "In 22 (6 O) 3.23 -0.10 -0.01", "Ga 44 (6 O) 3.29 -0.11 -0.02", "O 118 (In2Ga2) 3.37 -0.23 -0.37", "In 20 (6 O) 3.60 -0.44 -0.21", "O 168 (InGa2) 3.67 0.10 0.02", "Ga 65 (5 O) 3.79 -0.10 -0.02"]}, "initial-state_shifts_in_r²SCAN_of_the_cell's_107_O": {"mean_change_from_the_perfect_film_of_the_12_within_4_Å_eV": -0.11, "greatest_eV": {"here": 1.08, "at_the_same_sites_in_the_perfect_film": 0.97}, "number_over_+0.8_eV": {"here": 3, "at_the_same_sites_in_the_perfect_film": 2}}, "mean_seconds_for_one_hole_on_16_vCPUs,_with_the_last_two_starting_from_r²SCAN's_orbitals": {"the start in PBEsol": 273, "r²SCAN": 412, "LAK": 570, "HSE06": 2584}, "run_times": ["r²SCAN ground state, with core levels and field gradients, in VASP, 2 runs (179 to 180 atoms): 802 to 832 s each on 16 vCPUs (AMD EPYC, Intel Xeon).", "single points with a core hole in r²SCAN, then LAK, then HSE06, in VASP, 3 runs (179 atoms): 3,704 to 3,924 s each on 16 vCPUs (AMD EPYC, Intel Xeon).", "LAK ground state, with core levels and field gradients, in VASP (179 atoms): 1,066 s on 16 vCPUs (AMD EPYC).", "HSE06 ground state, with core levels and field gradients, in VASP (179 atoms): 3,841 s on 16 vCPUs (AMD EPYC)."]}